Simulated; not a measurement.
{"material": "amorphous Bi₂₈Te₇₂ oxide", "family": "optical oxide films and glasses", "design": {"base": "Te", "second": "Bi", "second_percent": 28, "third": null, "third_percent": 0, "fourth": null, "fourth_percent": 0}, "nominal_atomic_percent": {"Bi": 9.79, "O": 65.03, "Te": 25.17}, "method": "The learned potential PET-MAD-S 1.6 cooled 6 melts of about 102 atoms (starting temperature 3300 to 3900 K) at 72 to 85 K/ps, with its pressure corrected to DFT's, to 45% of their starting temperature, and then to 300 K in a few ps. r²SCAN+rVV10 then relaxed each glass's atoms and volume at 0 K. Springs kept the hot anions from pairing. So fast a quench leaves more disorder than a real glass has, and the composition may really crystallise or unmix. VASP then calculated the cells in r²SCAN+rVV10 at one k-point, without spin. A cell counts as relaxed if no force is over 0.15 eV/Å. A learned potential proposes how the ions follow a strain or a field, and directions in which it slides are pinned. That can leave one cell's modulus a fifth too high. The moduli are Voigt's averages, an upper bound. Neighbours are counted within 1.32 times the cation's usual distance to its three nearest anions, and their means are over the cations. The mean bond length averages each kind of bond's median. The formation energy is from the elements' crystals and molecules, whose runs had their own cutoff and k-meshes, with no correction. The electrons' responses are plain r²SCAN's. ε∞ and the Born charges are from our DFT code, by perturbation theory on a 3×3×3 mesh, and the ions' part of κ from its r²SCAN+rVV10 forces at one k-point. For the charges and the ions' part, our DFT code first relaxed each cell's atoms and volume again, in r²SCAN+rVV10. ε∞, the other values and any relaxed structure shown are of the cells as VASP had relaxed them. The spectrum is VASP's, of independent electrons on a 2×2×2 mesh, with the empty bands raised by HSE06's shift. Tauc's line is fitted where α is 30,000 to 200,000 per cm, and no gap is given where it ends well below the cells' lowest transitions. The index is at 633 nm, from our DFT code's ε∞, with that spectrum's dispersion.", "check_against_measurements": {"summary": "Against measurements on dense films and bulk glasses of oxides and oxynitrides, this method's mean error, and its root-mean-square error in a change, were: density 1% low and 5% (45 cases); Young's modulus 18% low and 21% (29 cases); index 1% high and 3% (34 cases); dielectric constant κ 3% low and 37% (76 cases); Tauc gap 13% low and 23% (31 cases, and 1 with no value). Over amorphous materials of all sorts, they were 1% high and 2% for 50 bond lengths, and 1% high and 13% for 53 coordination numbers. No formation energy or thermal conductivity was compared. Those cases had ε∞, the Born charges and the forces from VASP, so the index and κ with our DFT code's haven't been compared with measurements.", "properties": {"density": {"bar": "met", "least_change_taken_as_resolved": "12%"}, "Young's modulus": {"bar": "missed, with an error in a change of 21% (23% among films), against a bar of 11% and 64% for predicting no change", "least_change_taken_as_resolved": "26%"}, "refractive index": {"bar": "missed, with an error in a change of 4.1% among films, against a bar of 3.5% and 19% for predicting no change", "least_change_taken_as_resolved": "7%"}, "dielectric constant κ": {"bar": "missed, with an error in a change of 37% (45% among films), against a bar of 15% and 90% for predicting no change", "least_change_taken_as_resolved": "57%"}, "Tauc gap": {"bar": "missed, with an error in a change of 23%, against a bar of 9% and 39% for predicting no change", "least_change_taken_as_resolved": "26%"}, "mean bond length": {"bar": "missed, with an error in a change of 2.7% among films, against a bar of 2% and 22% for predicting no change", "least_change_taken_as_resolved": "4%"}, "mean coordination number": {"bar": "missed, with an error in a change of 13% (15% among films), against a bar of 10% and 69% for predicting no change", "least_change_taken_as_resolved": "17%"}}}, "density_g_per_cm3": {"mean": 6.324, "standard_error": 0.06, "cells": 6}, "youngs_modulus_gpa": {"mean": 40.632, "standard_error": 1.739, "cells": 6}, "refractive_index": {"mean": 2.216, "standard_error": 0.014, "cells": 4}, "static_dielectric_constant": {"mean": 22.362, "standard_error": 0.27, "cells": 4}, "tauc_gap_ev": {"mean": 3.494, "standard_error": 0.045, "cells": 4}, "mean_coordination": {"mean": 4.493, "standard_error": 0.043, "cells": 6}, "mean_bond_length_angstrom": {"mean": 2.103, "standard_error": 0.002, "cells": 6}, "formation_energy_ev_per_atom": {"mean": -1.173, "standard_error": 0.004, "cells": 6}, "reuss_lower_bound_on_youngs_modulus_gpa": 36.503, "neighbours": {"Bi": {"O": {"number": 6.2, "median_distance_angstrom": 2.37}}, "O": {"Bi": {"number": 0.939, "median_distance_angstrom": 2.37}, "Te": {"number": 1.477, "median_distance_angstrom": 1.934}}, "Te": {"O": {"number": 3.824, "median_distance_angstrom": 1.934}}}, "spectrum": {"note": "Near and below the gap it includes the defect states that so fast a quench leaves.", "photon_energy_ev": [2.5, 3.0, 3.5, 4.0, 4.5, 5.0, 5.5, 6.0, 6.5], "epsilon_2": [0.0, 0.0, 0.023, 0.56, 1.816, 3.479, 4.967, 5.919, 6.208]}, "notes_on_the_results": {"remarks": ["HSE06's highest filled and lowest empty levels at Γ, which may be a defect's, lie 3.47, 3.74, 3.55, 3.79 eV apart in the cells. It puts the six levels on each side of the gap 0.81 eV further apart, on average, than r²SCAN does.", "Tauc's line is fitted to the cells' mean r²SCAN spectrum of independent electrons, raised by that much, where α is 30,000 to 200,000 cm⁻¹. α first reaches 10,000 cm⁻¹ at 3.75 eV and 100,000 cm⁻¹ at 4.30 eV.", "The cells' own indices are 2.200, 2.258, 2.208, 2.198, and those cells' mean density is 6.264 g/cm³."]}, "run_times": ["r²SCAN response to a field in our DFT code, 8 runs (100 to 103 atoms): 35 to 46 s each on one H100.", "r²SCAN+rVV10 relaxation in our DFT code, 4 runs (100 to 103 atoms): 116 to 216 s each on 8 vCPUs (AMD EPYC, Intel Xeon).", "r²SCAN+rVV10 force constants in our DFT code, along moves proposed by the learned potential PET-MAD-S 1.6, 4 runs (100 to 103 atoms): 193 to 664 s each on 8 vCPUs (AMD EPYC, Intel Xeon)."]}